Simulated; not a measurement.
{"formula": "Sr2Au3Al4Sb", "space_group": "P-4m2", "property": "electric field gradients and quadrupole couplings", "method": {"name": "r²SCAN", "program": "dft", "known_error": "These runs use's own PAW data, which differ from the ground state's."}, "notes": ["The gradients are for atoms at rest. Vzz is the tensor's principal value of largest size. A coupling is the size of eQVzz/h, for the isotope's tabulated quadrupole moment Q (Stone, IAEA, INDC(NDS)-0833, 2021). A site's number counts its element's sites in the structure's order.", "Spin–orbit coupling is left out, which can move the gradients at and beside Au and Sb. In our tests it moved some heavy elements' by next to nothing, and Bi's in Bi₂Se₃ by over half."], "caution": "Some of these results are doubtful; see the notes after them.", "structure": {"cell": {"a": 4.528, "c": 10.797}, "sites": [["Sr", "2g", 0, 0.5, 0.2561], ["Au", "1a", 0, 0, 0], ["Au", "2g", 0, 0.5, 0.6223], ["Al", "1c", 0.5, 0.5, 0.5], ["Al", "1d", 0, 0, 0.5], ["Al", "2g", 0, 0.5, 0.8547], ["Sb", "1b", 0.5, 0.5, 0]], "relaxed_in": "r²SCAN", "starting_structure": "a calculated one from the Alexandria database"}, "values": {"sites": {"Sr": {"Vzz_1e21_V_per_m2": 2.83, "asymmetry": 0.88, "isotope": "87Sr", "quadrupole_coupling_size_MHz": 20.9, "highest_NQR_line_MHz": 3.25}, "Au1": {"Vzz_1e21_V_per_m2": -20.7, "asymmetry": 0.0, "Vzz_axis": "along c", "isotope": "197Au", "quadrupole_coupling_size_MHz": 273, "highest_NQR_line_MHz": 137}, "Au2": {"Vzz_1e21_V_per_m2": 1.68, "asymmetry": 0.97, "Vzz_axis": "at right angles to c", "isotope": "197Au", "quadrupole_coupling_size_MHz": 22.3, "highest_NQR_line_MHz": 12.8}, "Al1": {"Vzz_1e21_V_per_m2": -0.59, "asymmetry": 0.0, "isotope": "27Al", "quadrupole_coupling_size_MHz": 2.08, "highest_NQR_line_MHz": 0.623}, "Al2": {"Vzz_1e21_V_per_m2": -0.16, "asymmetry": 0.0, "isotope": "27Al", "quadrupole_coupling_size_MHz": 0.575, "highest_NQR_line_MHz": 0.173}, "Al3": {"Vzz_1e21_V_per_m2": 1.51, "asymmetry": 0.55, "isotope": "27Al", "quadrupole_coupling_size_MHz": 5.35, "highest_NQR_line_MHz": 1.52}, "Sb": {"Vzz_1e21_V_per_m2": -21.4, "asymmetry": 0.0, "isotope": "121Sb", "quadrupole_coupling_size_MHz": 280, "highest_NQR_line_MHz": 84.1}}}, "ground_state": {"method": "r²SCAN", "program": "dft", "energy_above_hull_meV_per_atom": 127, "magnetic_order": "none"}, "notes_on_the_results": {"notes": ["At Au2, a coarser mesh of k-points changes the gradient by 23%.", "By Löwdin's projections in the DFT code, Au1's d orbitals hold 9.63 electrons, and dxy + dx²−y² − (dxz + dyz)/2 − dz² is +0.01, with z along the axis of Vzz; Au2's d orbitals hold 9.55 electrons, and dxy + dx²−y² − (dxz + dyz)/2 − dz² is 0.00, with z along the axis of Vzz. These counts move charge from anions to cations, so they compare only between sites with like neighbours, and to about 0.03 electron. A positive imbalance makes Vzz more positive, but uneven p orbitals, which aren't counted, often outweigh it.", "The gradient at Au1 and Au2 is less sure than the known error says. Those of linear gold(I) were 11 to 38% too small, and those of square-planar gold(III) up to 1.9 mm/s off, most of all where the measured one is near zero.", "At Sr, Al1, Al2, Al3 and Sb, a coarser mesh of k-points may change the gradient by up to a quarter, or by 0.04 × 10²¹ V/m² where it is small.", "Where the asymmetry is near 1, Vzz's sign and axis say little."]}, "run_times": {"this_property": ["r²SCAN single point with electric field gradients (10 atoms, 1,800 k-points): 98 s on 4 vCPUs (Intel Xeon).", "r²SCAN single point with electric field gradients on a coarser k-mesh as a check (10 atoms, 784 k-points): 33 s on 4 vCPUs (Intel Xeon).", "r²SCAN single point (10 atoms, 384 k-points): 41 s on 4 vCPUs (Intel Xeon).", "Together these used 11 vCPU-minutes."]}}